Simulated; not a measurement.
{"layers_of": "O", "formula": "O", "series": "Only the coverage changes.", "face": "NiAl(110)", "about": "Part of a network of reactions for the thermal atomic layer deposition of NiAl on itself. The slab was cut from the crystal at rev-vdW-DF2's lattice (a = 2.881 Å), and is 6.2 Å thick, with its lowest 50% of atoms held and Al and Ni outermost. In rev-vdW-DF2 it had the lowest surface energy of 8 endings of 5 low-index faces that aren't polar, each in its smallest cell, at chemical potentials midway between those of the film's equilibria with its two neighbouring solids. In rev-vdW-DF2's tests of this slab with Cl, CO and an adatom, a finer k-mesh than the energies' moved an energy of adsorption by up to 0.02 eV (1.2%), a wider cell (where the site was the same) by 0.01 eV (1.1%), and more held layers by 0.04 eV (2.9%), where the percentages are of those energies' mean size.", "method": "Plane-wave PAW DFT in our DFT code. rev-vdW-DF2 made the structures and vibrations, from starts that learned potentials proposed, and r²SCAN+rVV10, optB88-vdW and RPBE are single points on those structures. optB88-vdW is close kin to rev-vdW-DF2, so their agreement shows little. RPBE has no dispersion, so it binds large fragments too weakly, to the slab and to each other. A star marks what is adsorbed. Energies are electronic, with no zero-point energy unless they say so. PET-MAD ran with D3 dispersion. The slab is Al32Ni32, with its lowest 32 atoms held, in a cell of 0.94 nm² by 22.5 Å, with a dipole correction. Its k-mesh is 2×2 shifted for structures and 3×3 for energies, which are extrapolated from a Gaussian smearing of 0.2 eV. Each energy had a search for lower electronic states. rev-vdW-DF2's also tested for a magnet, and the other methods have spin only where it found one. Each layer is the lowest that was found with every copy whole and touching the slab, and with no atom of the slab over about 1.8 Å from its site. It has to repeat with the cell, so an order that doesn't fit is missed. Copies may not come within bonding distance, of about 1.25 single bonds, except by metal, Si or B atoms, or as bare P. Nothing here tests a layer against breaking up, or against a compound of the film.", "known_errors": ["Against 9 binding energies of H, O and small molecules on Ru, Rh and Ir, derived from measurements, the mean absolute error was 0.33 eV (29% of the mean size) in rev-vdW-DF2, 0.49 (43%) in r²SCAN+rVV10, 0.33 (29%) in optB88-vdW and 0.29 (25%) in RPBE. In rev-vdW-DF2, all of them were too strong. RPBE's error is mostly that of NH₃ and two alkanes, which it binds too weakly or not at all. In rev-vdW-DF2, 7 differences between them of over 0.2 eV (0.61 on average) were 25% off, and 100% had the right sign. So rev-vdW-DF2 missed our pass mark (0.2 eV and 25%, with differences under 50% off and 85% right in sign). Trends between faces are barely tested. No measured case had a halogen, a precursor or a large ligand, or was on Mo or a compound.", "Against the 7 densest layers seen in vacuum on Ru and Rh, the mean absolute error was 0.10 of a layer (17% of the mean size) in rev-vdW-DF2, 0.14 (23%) in r²SCAN+rVV10, 0.10 (17%) in optB88-vdW and 0.08 (14%) in RPBE. Ours end where one more molecule binds by under 30 kT, partly at assumed temperatures, and Cl's and Br's were 56% and 31% too dense in rev-vdW-DF2, though slow sticking may limit the measured ones. Against 2 measured falls of binding with coverage on Ru, the mean absolute error was 0.18 eV (41% of the mean size) in rev-vdW-DF2, 0.15 (34%) in r²SCAN+rVV10, 0.18 (40%) in optB88-vdW and 0.07 (16%) in RPBE. So rev-vdW-DF2 met our pass mark (20% in the layers, and 0.2 eV and 50% in the falls). No measured case was of a large ligand, or on Mo or a compound.", "For 42 random fragments and faces, a search twice as long from another seed differed by 0.010 eV a copy on average over 216 counts (4% of their mean change with coverage), and 0.24 at worst, where no atom of the slab had moved by over 0.8 Å. Where one had, it was 0.037 eV a copy on average over 69 counts (11% of their mean change with coverage), and 0.23 at worst.", "In 54 random cases with no spin in the narrower cells, VASP's r²SCAN+rVV10 gave the changes in a copy's mean energy with coverage within 0.011 eV of this program's on average (2.4% of their mean size), and 0.05 eV at worst."], "search": "At each count the learned potential PET-MAD began 64 to 96 relaxations, of ordered and random arrangements and of changes to the lowest. Another learned potential also ranked the lowest, with short anneals. DFT relaxed up to 4 of each count, and a lower one may exist.", "reaction": "½ O2(g) → O*", "how_to_read": "A further copy's energy is the mean for those added since the row before. Structures have z from the clean slab's highest atom. Only the last listed copy vibrates, with everything else still, and it needn't be a typical one.", "clean_face_in_rev-vdW-DF2": {"sides_Å": [[9.98, 0.0], [-3.33, 9.41]], "repeats_of_its_smallest_cell": 8, "work_function_eV": 4.89, "highest_atoms_Å": "Al 5.82 4.70 -2.10; Al 0.83 4.70 -2.10; Al 4.16 2.35 -2.10; Al 7.48 0.00 -2.10; Al 9.15 2.35 -2.10; Al 2.49 0.00 -2.10; Al 2.49 7.06 -2.10; Al 7.48 7.06 -2.10; Ni 4.99 7.06 -2.13; Ni 0.00 7.06 -2.13; Ni 3.33 4.70 -2.13; Ni 6.65 2.35 -2.13; Ni 8.32 4.70 -2.13; Ni 1.66 2.35 -2.13; Ni 4.99 0.00 -2.13; Ni 9.98 0.00 -2.13; Al 4.16 5.88 0.00; Al -0.83 5.88 0.00; Al 2.49 3.53 0.00; Al 5.82 1.18 0.00; Al 7.48 3.53 0.00; Al 0.83 1.18 0.00; Al 0.83 8.23 0.00; Al 5.82 8.23 0.00; Ni 6.65 5.88 -0.18; Ni 1.66 5.88 -0.18; Ni 4.99 3.53 -0.18; Ni 8.32 1.18 -0.18; Ni 0.00 3.53 -0.18; Ni 3.33 1.18 -0.18; Ni 3.33 8.23 -0.18; Ni -1.66 8.23 -0.18"}, "layers": [{"copies": 1, "per_nm²": 1.1, "each_further_copy_eV": {"rev-vdW-DF2": -3.22, "r²SCAN+rVV10": -3.32, "optB88-vdW": -3.35, "RPBE": -2.71, "range": "0.64 eV, 20% of their mean size (0.13 eV without RPBE)", "signs": "agree"}, "in_rev-vdW-DF2": {"copies_by_their_bonds": {"O to 2 Al and 1 Ni": 1}, "bonds_to_the_slab_Å": {"O–Al": "1.81", "O–Ni": "1.99"}, "mean_bader_charge_e": -1.53, "work_function_eV": 4.96, "largest_move_of_a_slab_atom_Å": 0.18, "the_last_copy's_wavenumbers_cm-1": "301 446 509", "structure_Å": "O 1.18 2.69 1.00"}}, {"copies": 4, "per_nm²": 4.3, "each_further_copy_eV": {"rev-vdW-DF2": -3.68, "r²SCAN+rVV10": -3.83, "optB88-vdW": -3.83, "RPBE": -3.12, "range": "0.71 eV, 20% of their mean size (0.15 eV without RPBE)", "signs": "agree"}, "mean_of_all_copies_eV": {"rev-vdW-DF2": -3.57, "r²SCAN+rVV10": -3.7, "optB88-vdW": -3.71, "RPBE": -3.02}, "in_rev-vdW-DF2": {"copies_by_their_bonds": {"O to 2 Al and 1 Ni": 4}, "bonds_to_the_slab_Å": {"O–Al": "1.79", "O–Ni": "1.94"}, "to_the_nearest_other_copy_Å": "2.88", "mean_bader_charge_e": -1.53, "work_function_eV": 5.17, "largest_move_of_a_slab_atom_Å": 0.32, "the_last_copy's_wavenumbers_cm-1": "361 458 606", "structure_Å": "O 1.08 2.77 1.02; O 9.39 0.42 1.02; O 4.40 7.47 1.02; O 2.74 5.12 1.02"}}, {"copies": 6, "per_nm²": 6.4, "each_further_copy_eV": {"rev-vdW-DF2": -3.4, "r²SCAN+rVV10": -3.52, "optB88-vdW": -3.52, "RPBE": -2.93, "range": "0.59 eV, 18% of their mean size (0.12 eV without RPBE)", "signs": "agree"}, "mean_of_all_copies_eV": {"rev-vdW-DF2": -3.51, "r²SCAN+rVV10": -3.64, "optB88-vdW": -3.64, "RPBE": -2.99}, "in_rev-vdW-DF2": {"copies_by_their_bonds": {"O to 2 Al and 1 Ni": 6}, "bonds_to_the_slab_Å": {"O–Al": "1.78 to 1.80", "O–Ni": "1.95 to 1.98"}, "to_the_nearest_other_copy_Å": "2.86 to 2.97", "mean_bader_charge_e": -1.52, "work_function_eV": 5.46, "largest_move_of_a_slab_atom_Å": 0.36, "the_last_copy's_wavenumbers_cm-1": "352 464 621", "structure_Å": "O 2.66 5.18 1.05; O 4.36 0.38 1.07; O 6.08 2.81 1.07; O 0.99 2.82 1.05; O 4.37 7.50 1.04; O 9.35 0.44 1.04"}}, {"copies": 8, "per_nm²": 8.5, "each_further_copy_eV": {"rev-vdW-DF2": -3.65, "r²SCAN+rVV10": -3.82, "optB88-vdW": -3.78, "RPBE": -3.13, "range": "0.69 eV, 19% of their mean size (0.17 eV without RPBE)", "signs": "agree"}, "mean_of_all_copies_eV": {"rev-vdW-DF2": -3.55, "r²SCAN+rVV10": -3.69, "optB88-vdW": -3.68, "RPBE": -3.03}, "in_rev-vdW-DF2": {"copies_by_their_bonds": {"O to 2 Al and 1 Ni": 8}, "bonds_to_the_slab_Å": {"O–Al": "1.78", "O–Ni": "1.96"}, "to_the_nearest_other_copy_Å": "2.88", "mean_bader_charge_e": -1.51, "work_function_eV": 5.76, "largest_move_of_a_slab_atom_Å": 0.32, "the_last_copy's_wavenumbers_cm-1": "337 476 616", "structure_Å": "O 2.65 5.18 1.07; O 4.31 0.48 1.07; O 7.64 5.18 1.07; O 5.98 2.83 1.07; O -0.68 7.53 1.07; O 0.99 2.83 1.07; O 4.31 7.53 1.07; O 9.30 0.48 1.07"}}, {"copies": 10, "per_nm²": 10.7, "mean_of_all_copies_eV": {"rev-vdW-DF2": -3.47, "r²SCAN+rVV10": -3.59, "optB88-vdW": -3.63, "RPBE": -2.95}, "in_rev-vdW-DF2": {"copies_by_their_bonds": {"O to 2 Al and 1 Ni": 8, "O to 2 Al": 2}, "bonds_to_the_slab_Å": {"O–Al": "1.73 to 1.77", "O–Ni": "2.02"}, "to_the_nearest_other_copy_Å": "2.84 to 3.00", "mean_bader_charge_e": -1.55, "work_function_eV": 5.43, "largest_move_of_a_slab_atom_Å": 0.98, "the_last_copy_is_bonded": "O to 2 Al and 1 Ni", "the_last_copy's_wavenumbers_cm-1": "316 447 696", "structure_Å": "O 3.78 4.36 1.13; O -2.87 9.06 1.13; O 9.15 2.35 1.38; O 2.49 7.05 1.38; O 7.86 5.05 1.13; O 4.54 0.34 1.13; O 6.18 2.66 1.13; O -0.48 7.37 1.13; O 5.47 6.74 1.13; O 2.14 2.04 1.13"}}, {"copies": 12, "per_nm²": 12.8, "mean_of_all_copies_eV": {"rev-vdW-DF2": -3.41, "r²SCAN+rVV10": -3.55, "optB88-vdW": -3.57, "RPBE": -2.87}, "in_rev-vdW-DF2": {"copies_by_their_bonds": {"O to 2 Al and 1 Ni": 8, "O to 2 Al": 2, "O to 2 Al and 2 Ni": 2}, "bonds_to_the_slab_Å": {"O–Al": "1.72 to 1.86", "O–Ni": "2.00 to 2.04"}, "to_the_nearest_other_copy_Å": "2.80 to 3.01", "mean_bader_charge_e": -1.54, "work_function_eV": 5.09, "largest_move_of_a_slab_atom_Å": 1.19, "the_last_copy_is_bonded": "O to 2 Al and 1 Ni", "the_last_copy's_wavenumbers_cm-1": "312 455 712", "structure_Å": "O 3.75 4.36 1.18; O -2.90 9.06 1.18; O 9.15 2.35 1.62; O 2.50 7.05 1.62; O 7.89 5.05 1.18; O 4.57 0.34 1.17; O 6.19 2.63 1.17; O -0.47 7.34 1.18; O 7.49 0.00 0.67; O 0.83 4.70 0.67; O 5.46 6.77 1.18; O 2.13 2.07 1.18"}}, {"copies": 13, "per_nm²": 13.8, "mean_of_all_copies_eV": {"rev-vdW-DF2": -3.33, "r²SCAN+rVV10": -3.47, "optB88-vdW": -3.5, "RPBE": -2.78}, "in_rev-vdW-DF2": {"copies_by_their_bonds": {"O to 2 Al and 1 Ni": 8, "O to 2 Al and 2 Ni": 3, "O to 2 Al": 2}, "bonds_to_the_slab_Å": {"O–Al": "1.72 to 1.87", "O–Ni": "1.98 to 2.10"}, "to_the_nearest_other_copy_Å": "2.58 to 2.97", "copies_under_a_slab_atom": 1, "mean_bader_charge_e": -1.55, "work_function_eV": 4.99, "largest_move_of_a_slab_atom_Å": 1.34, "the_last_copy_is_bonded": "O to 2 Al and 2 Ni", "the_last_copy's_wavenumbers_cm-1": "351 436 634", "structure_Å": "O 4.01 4.23 1.33; O -2.68 9.01 1.26; O -0.66 2.23 0.76; O 8.03 4.86 1.20; O 4.76 0.17 1.13; O 6.41 2.57 1.20; O -0.24 7.22 1.13; O 4.30 9.22 1.78; O 1.06 4.63 1.78; O 5.66 6.57 1.33; O 2.26 1.87 1.26; O 2.78 6.85 0.77; O 1.36 7.86 -1.14"}}, {"copies": 14, "per_nm²": 14.9, "mean_of_all_copies_eV": {"rev-vdW-DF2": -3.27, "r²SCAN+rVV10": -3.41, "optB88-vdW": -3.45, "RPBE": -2.72}, "in_rev-vdW-DF2": {"copies_by_their_bonds": {"O to 2 Al and 1 Ni": 8, "O to 2 Al and 2 Ni": 4, "O to 2 Al": 2}, "bonds_to_the_slab_Å": {"O–Al": "1.69 to 1.91", "O–Ni": "1.93 to 2.19"}, "to_the_nearest_other_copy_Å": "2.65 to 2.91", "copies_under_a_slab_atom": 3, "mean_bader_charge_e": -1.55, "work_function_eV": 5.06, "largest_move_of_a_slab_atom_Å": 1.66, "the_last_copy_is_bonded": "O to 2 Al and 1 Ni", "the_last_copy's_wavenumbers_cm-1": "219 287 759", "structure_Å": "O 6.49 7.76 -1.10; O 0.28 5.09 0.01; O -2.02 6.72 0.85; O 4.33 2.23 0.64; O 0.55 6.76 2.26; O 7.25 1.84 1.30; O 3.00 4.91 1.03; O -3.48 9.47 1.15; O 4.88 7.18 1.14; O 1.36 2.59 1.04; O -1.20 4.28 2.26; O 2.34 9.01 1.30; O 2.76 0.01 1.66; O 5.90 4.46 1.65"}}], "denser_layers": "With 15 copies DFT's relaxations left no such layer: one of the slab's atoms left its site (3 starts). So the last row is where the search ended, and a real layer may saturate before or after it.", "unevenness": "In rev-vdW-DF2 these counts lie above patches of a thinner and a denser layer: 6 (0.25 eV a cell). Either the copies gather into islands, or the denser layer rebuilds the face, or the cell or the search missed a lower arrangement.", "lower_structures": ["In rev-vdW-DF2, with 14 in the cell, a start in which one of the slab's atoms left its site ended 0.49 eV a cell lower, so that layer is at best metastable."], "whether_the_methods_agree_on_further_copies": {"margin_eV": 0.05, "on_each_member's_sign": {"agree": 4, "disagree": 0}, "on_each_pair's_order": {"agree": 5, "disagree": 0, "too_close_to_tell": 1}}, "doubts": ["Some of these results are doubtful; see the notes after them."], "notes_on_the_results": {"doubts": ["With 10, 12, 13, 14 in the cell, atoms of the slab move by up to 1.7 Å, which the listed structures don't show. So those energies include a lifting of atoms or a rebuilding of the face, which wasn't searched for itself. They can lie several eV a cell above the lowest, so no further copy's energy is listed between such a row and the next."]}, "run_times": ["a search for a fragment's layers with the learned potential PET-MAD (80 atoms): 1,300 s on 16 vCPUs (AMD EPYC).", "anneals by molecular dynamics, and relaxations with a learned potential, and not DFT, 9 runs (65 to 79 atoms): 70 to 168 s each on one shared H100.", "relaxations with a learned potential, and not DFT, 9 runs (65 to 79 atoms): 1 to 3 s each on one shared H100.", "rev-vdW-DF2 relaxation of a slab in our DFT code, 32 runs (64 to 79 atoms): 21 to 153 s each on 16 vCPUs (AMD EPYC).", "rev-vdW-DF2 single point on a slab in our DFT code, with a search for lower electronic states, 10 runs (64 to 78 atoms): 11 to 249 s each on 16 vCPUs (AMD EPYC).", "r²SCAN+rVV10 single point on a slab in our DFT code, with a search for lower electronic states, 9 runs (64 to 78 atoms): 65 to 91 s each on 16 vCPUs (AMD EPYC).", "optB88-vdW single point on a slab in our DFT code, with a search for lower electronic states, 9 runs (64 to 78 atoms): 18 to 45 s each on 16 vCPUs (AMD EPYC).", "RPBE single point on a slab in our DFT code, with a search for lower electronic states, 9 runs (64 to 78 atoms): 14 to 25 s each on 16 vCPUs (AMD EPYC).", "rev-vdW-DF2 force constants of an adsorbate by finite differences in our DFT code, 8 runs (65 to 78 atoms): 48 to 68 s each on 16 vCPUs (AMD EPYC)."]}